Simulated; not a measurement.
{"formula": "Hf3RhSi3", "space_group": "Cmcm", "property": "Bader charges", "method": {"name": "r²SCAN, with Bader's analysis of the density", "program": "our DFT code", "known_error": "In our tests on over 100 crystals, our DFT code's and VASP's mean charges of an element differed by 0.01 e in the median, and by about 0.3 e at most, in perchlorates, where our DFT code's match a calculation with all the electrons."}, "notes": ["Sites are numbered by element in the order of the structure's list, and are given only where an element's atoms differ by 0.05 e or more.", "A Bader charge is not an oxidation state: in a salt it's usually smaller, and in an alloy it also counts how the atoms share the space.", "Our own script averages the atoms' charges, and gives any maximum of the density on a bond between two like atoms of a non-metal or metalloid to those atoms.", "Electrons between the atoms, as in an electride, count as an atom's unless the density has a maximum there.", "The values leave out spin–orbit coupling."], "values": {"mean_charges_e": {"Hf": 1.47, "Rh": -1.54, "Si": -0.96}, "charges_of_unlike_sites_e": {"Hf1": 1.43, "Hf2": 1.5, "Si1": -1.44, "Si2": -0.72}, "mean_basin_volumes_Å3": {"Hf": 14.4, "Rh": 19.9, "Si": 17.3}}, "structure": {"cell": {"a": 3.771, "b": 9.728, "c": 12.527}, "sites": [["Hf", "4c", 0, 0.0032, 0.25], ["Hf", "8f", 0, 0.2907, 0.1018], ["Rh", "4a", 0, 0, 0], ["Si", "4c", 0, 0.7251, 0.25], ["Si", "8f", 0, 0.4205, 0.5966]], "relaxed_in": "r²SCAN", "starting_structure": "a calculated one from the Alexandria database"}, "ground_state": {"method": "r²SCAN", "program": "our DFT code", "energy_above_hull_meV_per_atom": 0, "magnetic_order": "none"}, "run_times": {"this_property": ["Our DFT code, r²SCAN single point with Bader charges (14 atoms, 450 k-points): 29 s on 16 vCPUs (AMD EPYC)."]}}